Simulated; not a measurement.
{"formula": "PtAuGa4", "space_group": "P4/mmm", "property": "optical response and colour of a metal", "method": {"name": "r²SCAN", "program": "dft", "known_error": "In our tests on 21 metals, its reflectance near 633 nm missed the measured one by 4 percentage points in the median, but by 19 to 28 in copper, TiN and AuAl₂, and in an earlier test by 38 in VN."}, "notes": ["The spectrum is that of independent particles, without local fields or spin–orbit coupling. The free electrons' damping isn't calculated, but taken as 0.1 eV. The transitions between bands are smeared by 0.1 eV, and their lifetimes, which would smooth peaks and dips, are left out.", "A reflectance is a flat surface's at normal incidence, and the colour is that of its mirror reflection in daylight. They and ε are means over polarisations. The film is free-standing and has that mean ε, and the sunlight is AM1.5G. The sphere is far smaller than the wavelength, and a value for a range is a mean over photon energy. The dip is the lowest clear local minimum from 390 to 750 nm, and its place is only rough.", "The lowest plasmon is taken as the first energy at which ε₁ rises through zero with an ε₂ under 2, or under 5 if that zero is sharp. The strongest peak of energy loss can lie far higher. Over 8 eV ε₁ often grazes zero, so the plasmon can be many eV wide, and another zero could have counted. Its energy hasn't been tested against measurement."], "values": {"unscreened_plasma_energy_of_free_electrons_eV": 7.71, "least_unscreened_plasma_energy_over_polarisations_eV": 7.48, "polarisation_of_plasmon_and_onset": "none, as they are those of the mean ε", "lowest_plasmon_eV": 14.94, "interband_onset_eV": null, "reflectance_percent": {"450 nm": 49, "550 nm": 57, "633 nm": 72, "650 nm": 74}, "permittivity_at_633_nm": {"ε1": -12, "ε2": 9.8}, "dip_in_reflectance": {"wavelength_nm": 480, "reflectance_percent": 45}, "interband_ε2": {"0.5 eV": 55, "0.75 eV": 31, "1 eV": 22, "1.25 eV": 17, "1.5 eV": 12, "2 eV": 8.8, "3 eV": 17, "5 eV": 4.2}, "plasmonic_quality_−ε1/ε2_at_633_nm": 1.2, "colour_CIELAB": {"L*": 81, "a*": 9, "b*": 10, "C*": 14}, "sunlight_absorbed_by_an_opaque_piece_percent": 26, "daylight_through_a_10_nm_film_percent": 38, "width_of_hyperbolic_range_eV": 0.0, "absorption_of_a_small_sphere_in_water_um2_per_um3": {"400 to 700 nm": 19, "700 to 1350 nm": 2.7}, "mean_interband_ε2_from_800_to_2500_nm": 25}, "structure": {"cell": {"a": 4.229, "c": 6.063}, "sites": [["Pt", "1a", 0, 0, 0], ["Au", "1d", 0.5, 0.5, 0.5], ["Ga", "4i", 0, 0.5, 0.2392]], "relaxed_in": "r²SCAN", "starting_structure": "a calculated one from the Alexandria database"}, "ground_state": {"method": "r²SCAN", "program": "dft", "energy_above_hull_meV_per_atom": 0, "magnetic_order": "none"}, "notes_on_the_results": {"notes": ["The free electrons' plasma energy is 7.71 eV (7.8 across c and 7.5 along c). The mean ε₁ first rises through zero at 2.62 eV, but with an ε₂ of 12 that is too damped to count as a plasmon. The lowest zero that is sharp, or has little loss, is the plasmon at 14.94 eV.", "Up to 8 eV, the mean ε₂ of the transitions between bands has local peaks of 17 at 3.1 eV and 5.8 at 6.2 eV. It is already over 1 at 0.3 eV, the lowest energy that is looked at, so no onset is given. A clear window, in which it stays under 1 just above the plasmon, is looked for only where the plasmon lies under 5 eV.", "Between 0.5 and 5 eV, a small sphere of it in water absorbs with its most prominent peak at 4.88 eV, where its cross-section for each volume is 114 μm² per μm³ and ε is −2.6 + 4.4i. The sphere's plasmon needs ε₁ near −3.5 and a small ε₂.", "From 5.62 eV to 5.89 eV, ε₁ is negative for one polarisation and positive for another, and that is the widest of several such stretches. But to count as hyperbolic it has to be larger in size than ε₂ in both, and no such range is 0.05 eV wide. Within that stretch it comes nearest at 5.74 eV, where ε is −0.63 + 4.4i across c and 0.69 + 4.8i along c."]}, "run_times": {"this_property": ["r²SCAN single point with independent-particle optics (6 atoms, 500 k-points, 38 empty bands): 7.2 min on 4 vCPUs (AMD EPYC)."]}}